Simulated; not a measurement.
{"formula": "Ca2LaCu2Ge2", "space_group": "R-3m", "property": "orbital make-up of the electronic states", "method": {"name": "r²SCAN+rVV10, with Löwdin's projections of the states", "program": "our DFT code", "known_error": "In our tests on 61 crystals, our DFT code and VASP agreed within 0.05 eV on a centre and 1 point on a share nine times in ten, but another choice of orbitals often changes a share by 10 to 60% of itself, and typically moves a centre by 0.1 eV, or by 0.3 for an early metal's d and 0.7 for a metal's p."}, "notes": ["Our DFT code projects the states on free atoms' orbitals, made orthogonal by Löwdin's method, and our own script averages over energy, so counts and shares are approximate.", "A shell's centre is the mean energy of the middle 80% of its filled states, over all its element's atoms, and its marks are the means around their 10% and 90% points. Its count includes its share of the bonds, so a formally empty shell has one too.", "Energies are from the Fermi level, and states are counted down to −12 eV, or −17 for La 5d, Ge 4s and Ge 4p. A shell may have gaps between its marks, so its centre is a mean and needn't be a level. Weight in a distant band can pull a mark far out, and the centre too.", "Densities of states are of both spins, and are converged to about 5%, except beside narrow peaks and in dips. Those at the Fermi level are averaged over about 0.1 eV, so beside a steep edge they take in its tail.", "The rest of the states lies in shells that aren't named, such as most elements' outer s, or in no orbital, as between the atoms. Most metals' empty p shells aren't projected on, so their neighbours' counts and shares take in part of that weight.", "The empty d shell of Ca is projected on for the shares, and not for the counts.", "The d shells of Ca and La are wide enough to take in part of the neighbours' states, so their weight in the filled states and at the Fermi level can be too high.", "The f shell of La is empty in the free atom, so its count is mixed in from other states, and its weight in the filled states and at the Fermi level depends much on the projection."], "structure": {"cell": {"a": 4.219, "c": 34.369}, "sites": [["Ca", "6c", 0, 0, 0.1149], ["La", "3a", 0, 0, 0], ["Cu", "6c", 0, 0, 0.3949], ["Ge", "6c", 0, 0, 0.273]], "relaxed_in": "r²SCAN+rVV10", "starting_structure": "a calculated one from the Alexandria database"}, "values": {"filled_shells": {"La 5d": {"electrons_per_atom": 2.1, "centre_eV": -2.4, "lower_mark_eV": -7.5, "upper_mark_eV": -0.2}, "La 4f": {"electrons_per_atom": 0.2, "centre_eV": -1.53, "lower_mark_eV": -4.6, "upper_mark_eV": -0.2}, "Cu 3d": {"electrons_per_atom": 9.7, "centre_eV": -3.18, "lower_mark_eV": -3.8, "upper_mark_eV": -2.4}, "Ge 4s": {"electrons_per_atom": 1.5, "centre_eV": -8.41, "lower_mark_eV": -9.2, "upper_mark_eV": -4.3}, "Ge 4p": {"electrons_per_atom": 3.7, "centre_eV": -2.14, "lower_mark_eV": -4.4, "upper_mark_eV": -0.5}}, "states_at_the_fermi_level_per_eV_per_atom": 0.61, "mean_states_per_eV_per_atom_in_ranges_from_the_fermi_level": {"−1.5 to 0 eV": 0.62, "−0.3 to 0 eV": 0.74, "0 to 0.3 eV": 0.38, "0 to 1.5 eV": 0.53}, "shares_at_the_fermi_level_percent": {"Ge 4p": 27, "La 5d": 22, "Ca 3d": 21, "Cu 3d": 7, "La 4f": 2, "Ge 4s": 1, "the rest": 21}, "states_at_the_fermi_level_per_eV_per_atom_of_its_element": {"Ca 3d": 0.46, "La 5d": 0.92, "La 4f": 0.073, "Cu 3d": 0.14, "Ge 4s": 0.014, "Ge 4p": 0.58}}, "ground_state": {"method": "r²SCAN+rVV10", "program": "our DFT code", "energy_above_hull_meV_per_atom": 70, "magnetic_order": "none"}, "notes_on_the_results": {"notes": ["Within 1.5 eV of the Fermi level the density of states, per eV and atom and averaged over about 0.1 eV, is highest (0.98) at −0.75 eV. It stays above half of that from −1.38 to −0.58 eV. Within 1.5 eV of the Fermi level it is lowest (0.26) at +0.30 eV."]}, "run_times": {"this_property": ["Our DFT code, r²SCAN+rVV10 single point with density of states, 2 runs (7 atoms, 10×10×10 k-mesh, 18×18×18 k-mesh for the density of states): 40 s each on 16 vCPUs (AMD EPYC).", "Of these, the runs added for the analysis of the shells (methods run: r²SCAN+rVV10) used 11 vCPU-minutes.", "Of these, the runs added for the analysis of the Fermi level (methods run: r²SCAN+rVV10) used 11 vCPU-minutes.", "A calculation may also rest on runs that weren't added for it."]}}